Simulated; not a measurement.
{"formula": "BaAl2Si2O8", "space_group": "P-3m1", "property": "electric field gradients and quadrupole couplings", "method": {"name": "r²SCAN", "program": "dft", "known_error": "In our tests on 74 crystals, 83 quadrupole couplings of various elements lay typically 10% from the measured ones, and within 25% four times in five, though small ones can be far off."}, "notes": ["The gradients are for atoms at rest. Vzz is the tensor's principal value of largest size. A coupling is the size of eQVzz/h, for the isotope's tabulated quadrupole moment Q (Stone, IAEA, INDC(NDS)-0833, 2021). A site's number counts its element's sites in the structure's order.", "The remaining notes are on the crystal's structure and ground state.", "The gap in r²SCAN is typically 20 to 30% too narrow, by our tests."], "values": {"sites": {"Ba": {"Vzz_1e21_V_per_m2": 9.74, "asymmetry": 0.0, "isotope": "137Ba", "quadrupole_coupling_size_MHz": 55.6, "highest_NQR_line_MHz": 27.8}, "Al": {"Vzz_1e21_V_per_m2": -0.71, "asymmetry": 0.0, "Vzz_axis": "along c (towards a neighbouring O)", "isotope": "27Al", "quadrupole_coupling_size_MHz": 2.5, "highest_NQR_line_MHz": 0.751}, "Si": {"Vzz_1e21_V_per_m2": -0.71, "asymmetry": 0.0}, "O1": {"Vzz_1e21_V_per_m2": 7.1, "asymmetry": 0.0, "isotope": "17O", "quadrupole_coupling_size_MHz": 4.39, "highest_NQR_line_MHz": 1.32}, "O2": {"Vzz_1e21_V_per_m2": 4.78, "asymmetry": 0.06, "isotope": "17O", "quadrupole_coupling_size_MHz": 2.96, "highest_NQR_line_MHz": 0.887}}}, "structure": {"cell": {"a": 5.373, "c": 7.719}, "sites": [["Ba", "1a", 0, 0, 0], ["Al", "2d", "1/3", "2/3", 0.2926], ["Si", "2d", "1/3", "2/3", 0.7196], ["O", "2d", "1/3", "2/3", 0.5136], ["O", "6i", 0.4951, 0.5049, 0.7992]], "relaxed_in": "r²SCAN", "starting_structure": "a calculated one from the Materials Project"}, "ground_state": {"method": "r²SCAN", "program": "dft", "energy_above_hull_meV_per_atom": 19, "magnetic_order": "none"}, "notes_on_the_results": {"notes": ["By Löwdin's projections, Al's p orbital along the axis of Vzz holds 0.39 electrons, and the two across it 0.39 each on average. These counts move charge from anions to cations, so they compare only between sites with like neighbours, and to about 0.03 electron. In our tests an imbalance of under 0.2 electron followed the gradient poorly.", "The remaining notes are on the crystal's structure and ground state.", "The crystal lies 19 meV per atom above another structure of this formula, a measured one (COD 9010021) in space group P2_1/c."]}, "run_times": {"this_property": ["r²SCAN single point with electric field gradients (13 atoms, 240 k-points): 10 s on 4 vCPUs (AMD EPYC).", "r²SCAN single point (13 atoms, 240 k-points): 11 s on 4 vCPUs (AMD EPYC).", "Together these used 84 vCPU-seconds."]}}